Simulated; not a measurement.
{"formula": "Ho2ZnS4", "space_group": "Pnma", "property": "lattice thermal conductivity", "of": {"temperature_K": 600}, "method": {"name": "the phonons' Boltzmann equation with three-phonon, four-phonon and isotope scattering, and wave-like tunnelling between branches, on forces from r²SCAN", "program": "Our DFT code, phono3py 4.13 and FourPhonon 1.3, with our own scripts for the force constants", "known_error": "In our test of r²SCAN near 300 K on 7 crystals with such strongly damped phonons, it was typically a factor of 1.4 from the measured value, and mostly too low."}, "notes": ["The crystal is taken as perfectly ordered, and any mixing of its elements on one kind of site, as in a solid solution, would usually lower the conductivity, and greatly if their masses differ widely.", "The conductivity is a mean over directions, for the perfect lattice as it is at 0 K, whether or not that survives to this temperature.", "The force constants were fitted to the forces in 50 randomly displaced supercells, with Born charges found by perturbation theory in our DFT code with r²SCAN.", "The strongest bonds set the cubic forces' share, which says little of a loosely held atom.", "The carriers' medians are weighted by the heat that each mode carries, and that of the free path needn't be the product of the other two. These medians follow whichever modes still carry the heat, so more scattering can raise them.", "Branches are counted from the lowest at each wavevector.", "The phonons' mesh has 189 wavevectors, and a listed mode's share of the heat is that of all its equivalent wavevectors together. The modes nearest Γ also stand for the longer waves that the mesh misses, so their shares, and those of the lowest frequencies, depend on the mesh.", "Tunnelling between branches is in the conductivity, and is left out of the shares of the heat and of the medians.", "The 4f levels of Ho, which scatter phonons and hold heat in a real crystal, are left out.", "An element's sites are numbered in the order in which the structure lists them.", "Wavevectors q are in the reciprocal axes of the conventional cell.", "Our tests of these vibrations against measurement had no crystal with a partly filled 4f shell in the core.", "The remaining notes are on the crystal's structure and ground state.", "Ho is calculated as trivalent, with its 4f electrons held in the core, so their moment and levels are left out. Its PAW file is pslibrary's, regenerated with an added f projector that was set by agreement with VASP.", "The gap in r²SCAN is usually too narrow, but the 4f levels that are left out, above all Pr's and Tb's, can really lie inside a wide gap, and make the real one narrower still."], "caution": "Some of these results are doubtful; see the notes after them.", "values": {"conductivity_W_per_m_K": 2.0, "conductivity_by_axis_W_per_m_K": {"a": 1.6, "b": 2.3, "c": 2.1}, "isotopically_pure_conductivity_W_per_m_K": 2.0, "conductivity_in_100_nm_grains_W_per_m_K": 1.3, "conductivity_by_axis_within_one_100_nm_grain_W_per_m_K": {"a": 1.1, "b": 1.5, "c": 1.3}, "frequency_below_which_heat_is_carried_in_100_nm_grains_cm-1": {"50%": 39, "90%": 97}, "percent_of_heat_by_the_lowest_three_branches_in_100_nm_grains": 60, "lattice_thermal_diffusivity_mm2_per_s": 1.2, "isochoric_heat_capacity_MJ_per_m3_K": 1.72, "heat_carriers": {"median_free_path_nm": 52, "median_speed_km_per_s": 2.1, "median_lifetime_ps": 24, "percent_of_heat_capacity_that_carries_half_the_heat": 0.42}, "frequency_below_which_heat_is_carried_cm-1": {"50%": 31, "90%": 75}, "percent_of_heat_by_frequency_cm-1": {"0 to 20": 15, "20 to 40": 52, "40 to 60": 19, "60 to 80": 5, "80 to 100": 4, "100 to 120": 2, "over 120": 3}, "percent_of_heat_by_branch": {"1": 25, "2": 31, "3": 16, "4": 4, "5": 5, "6": 1, "7 to 84": 17}, "modes_that_carry_the_most_heat": [{"branch": 3, "at": "q = (0, 1/7, 0)", "equivalent_wavevectors": 2, "frequency_cm-1": 28, "speed_km_per_s": 4.5, "lifetime_ps": 42, "percent_of_heat": 5.1}, {"branch": 3, "at": "q = (0, 0, 1/9)", "equivalent_wavevectors": 2, "frequency_cm-1": 29, "speed_km_per_s": 4.8, "lifetime_ps": 39, "percent_of_heat": 5.0}, {"branch": 2, "at": "q = (0, 1/7, 1/9)", "equivalent_wavevectors": 4, "frequency_cm-1": 21, "speed_km_per_s": 2.4, "lifetime_ps": 82, "percent_of_heat": 4.8}, {"branch": 2, "at": "q = (1/3, 1/7, 1/9)", "equivalent_wavevectors": 8, "frequency_cm-1": 28, "speed_km_per_s": 2.1, "lifetime_ps": 37, "percent_of_heat": 3.7}, {"branch": 2, "at": "q = (0, 0, 1/9)", "equivalent_wavevectors": 2, "frequency_cm-1": 14, "speed_km_per_s": 2.4, "lifetime_ps": 99, "percent_of_heat": 3.2}, {"branch": 3, "at": "q = (0, 1/7, 1/9)", "equivalent_wavevectors": 4, "frequency_cm-1": 39, "speed_km_per_s": 4.3, "lifetime_ps": 16, "percent_of_heat": 3.2}, {"branch": 2, "at": "q = (1/3, 0, 1/9)", "equivalent_wavevectors": 4, "frequency_cm-1": 24, "speed_km_per_s": 2.1, "lifetime_ps": 46, "percent_of_heat": 2.9}, {"branch": 1, "at": "q = (0, 1/7, 0)", "equivalent_wavevectors": 2, "frequency_cm-1": 14, "speed_km_per_s": 2.3, "lifetime_ps": 86, "percent_of_heat": 2.7}], "heat_capacity_weighted_anharmonic_linewidth_percent_of_frequency": 4.6, "cubic_forces_at_classical_thermal_displacements_percent_of_harmonic": 28, "four_phonon_percent_of_heat_carrying_phonons_scattering": 15, "tunnelling_percent_of_conductivity": 11}, "structure": {"cell": {"a": 13.429, "b": 7.833, "c": 6.285}, "sites": [["Ho", "4a", 0, 0, 0], ["Ho", "4c", 0.2339, 0.25, 0.4948], ["Zn", "4c", 0.4082, 0.25, 0.9113], ["S", "4c", 0.0696, 0.25, 0.7427], ["S", "4c", 0.4098, 0.25, 0.2741], ["S", "8d", 0.1681, 0.5143, 0.2448]], "relaxed_in": "r²SCAN", "starting_structure": "a calculated one from the Materials Project"}, "ground_state": {"method": "r²SCAN", "program": "our DFT code", "energy_above_hull_meV_per_atom": 16, "magnetic_order_without_4f_moments": "none"}, "notes_on_the_results": {"notes": ["The conductivity would be 16% higher without four-phonon scattering, and unchanged in the relaxation-time approximation.", "Our own correction for the longest sound waves, which phono3py's mesh samples poorly, gives 17% of the conductivity.", "The grains' walls are taken to scatter every phonon. The conductivity in grains includes 0.23 W/(m K) of tunnelling, which was calculated again with the walls' scattering added to the modes' widths. The values by axis within one grain include tunnelling.", "Tunnelling isn't calculated again for the mean values without four-phonon scattering and with one isotope of each element, but is held at 0.23 W/(m K).", "By the fitted force constants, the lowest optical mode at Γ is 39 cm⁻¹, with 79% of its kinetic energy on Ho (72% on Ho1) and 18% on S (11% on S1); and the lowest mode of the waves that double the cell, at q = (1/2, 0, 0), is 27 cm⁻¹, moving the atoms mostly along b, with 66% of its kinetic energy on Ho (35% on Ho1 and 31% on Ho2), 22% on S (10% on S3) and 11% on Zn. Under 40 cm⁻¹ the fit can be off by tens of cm⁻¹, and can hide a weak instability. A mode can be low because its atoms are heavy, so these shares needn't show which atom is held most loosely.", "At 600 K its phonons are strongly damped. Heat then also shifts their frequencies, which is left out, and can change the value by a third or more.", "A separate calculation of its harmonic spectrum, by frozen waves, found no imaginary mode at its own wavevectors.", "The remaining notes are on the crystal's structure and ground state.", "Learned potentials relaxed some other structures of this formula and put them higher, and DFT didn't calculate them, so one may still be lower."]}, "run_times": {"this_property": ["Drawing of randomly displaced supercells: 2 s on 4 vCPUs (AMD EPYC).", "Our DFT code, r²SCAN single point, 54 runs: from 14 s (112 atoms, 2 k-points) to 78 s (140 atoms, 2×2×2 k-mesh) on 16 vCPUs (AMD EPYC), summing to 30 min.", "Our DFT code, r²SCAN DFPT permittivity and Born charges with their ground state (28 atoms, 24 k-points, 192-point k-mesh for the field's response in a reduced basis): 6.0 min on 16 vCPUs (AMD EPYC).", "phono3py and FourPhonon, phonon Boltzmann transport with three-phonon scattering and randomly sampled four-phonon processes, after a fit of force constants to given forces (28 atoms, 189 three-phonon q-points): 7.8 min on 16 vCPUs (AMD EPYC).", "Together these used 12 vCPU-hours."]}}